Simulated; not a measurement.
{"formula": "Zn2GeSiN4", "space_group": "I-4", "property": "barrier to an ion's migration", "of": {"ion": "Zn", "charge": 2, "mechanism": "vacancy", "path": "the easiest"}, "method": {"name": "HSE06 in a supercell, on paths from nudged elastic bands in the learned potential PET-MAD", "program": "The DFT code, with UPET 0.3.1 and ASE 3.30 for the paths", "known_error": "In our tests on 21 barriers of charged defects in insulators, nearly all of them vacancies, HSE06 missed the measured one by 0.16 eV on average and was too low in 17, where r²SCAN missed by 0.13 eV."}, "notes": ["The barrier is the least energy, above the lowest form of one isolated vacancy, at which the hops that were found join into an endless path. The energy to make the vacancy, its binding to other defects, and zero-point motion are left out.", "The supercell has 64 atoms and repeats every 9.0 Å, with the crystal's lattice held. The vacancy is made by removing Zn²⁺, against a uniform background charge, so no polaron goes with it. The lattice is r²SCAN's, and HSE06's own could give another barrier. The potential has no notion of charge, so its own energies may be those of another charge.", "The potential's own figures and the size corrections come from structures that the learned potential PET-MAD relaxed and DFT didn't. The potential was trained on r²SCAN, and has no notion of charge.", "Each energy has its own size correction, for the strain between the defect and its periodic copies, which the potential finds in a cell of 320 atoms. By a sum over point charges, the charge's interaction with its copies makes the barrier too high by about 0.8 eV divided by the static permittivity, which wasn't calculated.", "HSE06 samples the supercell's whole zone with one special k-point.", "An element's sites are numbered in the order in which the structure lists them.", "The search follows a limited number of forms and hops, and can miss a lower path.", "Fixed settings of the search for hops, unless a run says otherwise: BFGS relaxes the defect's forms to 0.015 eV/Å or for 150 steps, whichever comes first. Each hop is first relaxed halfway along, in up to 5 of the roomiest ways past the atoms in between. Only hops that may bear on a barrier, and a few more, get a band, by one of those ways. Another way gets one only if its middle lies below that band's top, so a lower way can be missed. A band starts with 5 to 9 images between its ends, and has springs of 1 eV/Å² and the improved tangent. FIRE moves it to 0.3 eV/Å or for 25 steps, and then, with its top image climbing and looser limits for the others, to 0.04 eV/Å or for 80 steps. A band that passes a resting place is split there. A top image that hasn't settled is then moved on its own, by BFGS. A hop is given up if its ends relax to other places, if over 0.12 eV/Å is left on its top image, or if an atom jumps over 2.2 Å between images. In a larger cell BFGS relaxes each form and saddle to 0.01 eV/Å or for 110 steps, with a saddle kept from moving along its unstable mode, or along its band if none is found. It counts as lost there if its fastest atom's distance to one of its 4 nearest neighbours changes by over 0.3 Å. Any band still running 120 minutes into the search is stopped, and so is any relaxation at 180 minutes.", "Fixed settings of the denser bands in PET-MAD: up to 12 hops that still have no saddle, and may decide the easiest path or the barrier that was asked for, get such bands from two starts, and keep the lower. Those have 7 to 35 images between their ends, whatever number the run has set, and springs of 5 eV/Å². FIRE moves them whole for up to 250 steps, and only then do their top images climb, by BFGS. They are given up 220 minutes into the search, and in this potential the search's other two limits on time are 180 minutes longer than usual.", "Fixed settings of DFT's correction of a hop: it takes up to 10 quasi-Newton steps, which start from the potential's force constants and move no atom over 0.2 Å. They end once the next is predicted to change the energy by under 0.02 eV, or 0.06 after the last that is allowed, and that change is added. A saddle whose first forces reach 0.15 eV/Å (rms) is also tested by a step off it, if any step is left. HSE06 takes its own such steps after the semilocal functional's, from that one's geometry and force constants wherever it has settled the cell.", "The remaining notes are on the crystal's structure and ground state.", "The gap in r²SCAN is typically 20 to 30% too narrow, by our tests."], "structure": {"cell": {"a": 4.496, "c": 8.515}, "sites": [["Zn", "2a", 0, 0, 0], ["Zn", "2c", 0, 0.5, 0.25], ["Ge", "2b", 0, 0, 0.5], ["Si", "2d", 0, 0.5, 0.75], ["N", "8g", 0.2059, 0.2607, 0.6299]], "relaxed_in": "r²SCAN", "starting_structure": "a calculated one from the Open Quantum Materials Database"}, "values": {"barrier_eV": 1.25, "path_crosses_the_crystal": "in all three directions", "hops_calculated_in_DFT": [{"between": "Zn2 and Zn1", "length_Å": 3.1, "direction": "along ⟨201⟩", "saddle_above_the_lowest_form_eV": 1.25}], "neighbours_of_the_moving_ion": {"at_the_limiting_saddle": "2 N at 1.86 to 2.14 Å, 3 more N at 2.28 to 2.47 Å and 1 Si at 2.57 Å", "nearest_other_atom_there": "Ge at 2.60 Å", "nearest_N_there_had_they_not_moved": "1.65 to 2.19 Å", "nearest_N_when_it_is_on_its_lattice_site": "4 at 2.03 Å"}, "size_correction_in_the_barrier_eV": -0.07, "by_the_learned_potential_alone": {"barrier_eV": 1.25, "energies_along_the_limiting_hop_without_size_correction_eV": [0.0, 0.42, 1.0, 1.32, 1.06, 0.52, 0.16], "limiting_hop_bows_by_Å": 0.3}}, "ground_state": {"method": "r²SCAN", "program": "dft", "energy_above_hull_meV_per_atom": 9, "magnetic_order": "none"}, "notes_on_the_results": {"notes": ["As the potential relaxes it, without DFT, the vacancy is lowest at Zn2. It is 0.16 eV higher at Zn1.", "For comparison, r²SCAN by the DFT code puts the limiting saddle 1.26 eV above the same form of the vacancy, with the same correction for the cell's size, where HSE06 has 1.25. r²SCAN's forces were already small for the vacancy and the saddle, which it left as the potential had relaxed them.", "On the vacancy as the potential had relaxed it, HSE06 found forces of 0.16 eV/Å (rms), and took 1 step, which moved atoms by up to 0.02 Å. On the saddle as the potential had relaxed it, HSE06 found forces of 0.16 eV/Å (rms), and took 1 step, which moved atoms by up to 0.02 Å.", "In the supercell the potential has 1.32 eV for the saddle that limits its own easiest path, and on the same structures, with no atom moved, a second potential, PET-OMat, has 1.31 eV."]}, "run_times": {"this_property": ["HSE06 single point, 6 runs: from 5 s (8 atoms, 32 k-points) to 22 s (63 atoms, 1 k-point, charged cell) on 16 vCPUs (AMD EPYC), summing to 1.8 min.", "r²SCAN single point, 3 runs: from 4 s (8 atoms, 32 k-points) to 18 s (63 atoms, 1 k-point, charged cell) on 4 vCPUs (AMD EPYC), summing to 35 s.", "The learned potential PET-MAD, relaxations and nudged elastic bands for a vacancy's hops, then single points of the smaller cell in PET-OMat (63 atoms, at least 1 path, minima and saddles relaxed again with 319 atoms): 2.0 min on 16 vCPUs (AMD EPYC).", "The learned potential PET-MAD, finite-difference Hessian to precondition DFT's steps, 2 runs (63 atoms): 52 to 54 s each on 4 vCPUs (AMD EPYC).", "Together these used 71 vCPU-minutes."]}}